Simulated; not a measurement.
{"formula": "K3GeSe3", "space_group": "C2/m", "property": "Bader charges", "method": {"name": "r²SCAN+rVV10, with Bader's analysis of the density", "program": "our DFT code", "known_error": "In our tests on over 100 crystals, our DFT code's and VASP's mean charges of an element differed by 0.01 e in the median, and by about 0.3 e at most, in perchlorates, where our DFT code's match a calculation with all the electrons."}, "notes": ["A Bader charge is not an oxidation state: in a salt it's usually smaller, and in an alloy it also counts how the atoms share the space.", "Our own script averages the atoms' charges, and gives any maximum of the density on a bond between two like atoms of a non-metal or metalloid to those atoms.", "The remaining notes are on the crystal's structure and ground state.", "The gap in r²SCAN+rVV10 is typically 20 to 30% too narrow, by our tests."], "caution": "The crystal's structure or ground state is in some doubt; see the notes after the results.", "structure": {"cell": {"a": 9.008, "b": 12.758, "c": 8.384, "beta": 116.49}, "sites": [["K", "4e", 0.25, 0.25, 0], ["K", "4h", 0, 0.1617, 0.5], ["K", "4i", 0.2887, 0, 0.3189], ["Ge", "4i", 0.3835, 0, 0.8483], ["Se", "4i", 0.1286, 0, 0.8673], ["Se", "8j", 0.0986, 0.3484, 0.3032]], "relaxed_in": "r²SCAN+rVV10", "starting_structure": "a calculated one from the Materials Project"}, "values": {"mean_charges_e": {"K": 0.81, "Ge": 0.78, "Se": -1.06}, "mean_basin_volumes_Å3": {"K": 22.8, "Ge": 16.9, "Se": 43.4}}, "ground_state": {"method": "r²SCAN+rVV10", "program": "our DFT code", "energy_above_hull_meV_per_atom": 0, "magnetic_order": "none"}, "notes_on_the_results": {"notes": ["The remaining notes are on the crystal's structure and ground state.", "Learned potentials relaxed some other structures of this formula and put them higher, and DFT didn't calculate them, so one may still be lower."]}, "run_times": {"this_property": ["Our DFT code, r²SCAN+rVV10 single point with Bader charges (14 atoms, 84 k-points): 15 s on 16 vCPUs (AMD EPYC)."]}}